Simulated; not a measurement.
{"formula": "C9H13Cl2N3O", "space_group": "P-1", "property": "electric field gradients and quadrupole couplings", "method": {"name": "r²SCAN+rVV10", "program": "dft", "known_error": "In our tests on 74 crystals, 83 quadrupole couplings of various elements lay typically 10% from the measured ones, and within 25% four times in five, though small ones can be far off."}, "notes": ["The gradients are for atoms at rest. Vzz is the tensor's principal value of largest size. A coupling is the size of eQVzz/h, for the isotope's tabulated quadrupole moment Q (Stone, IAEA, INDC(NDS)-0833, 2021). A site's number counts its element's sites in the structure's order.", "Our tests had no ²H, and no ¹⁴N in a molecule. Where water or a CH₃, NH₃ or NH₄ group turns, a measured coupling is an average, and can be far smaller.", "The remaining notes are on the crystal's structure and ground state.", "In a crystal of molecules, the gap in r²SCAN+rVV10 was typically 35 to 45% narrower than by G₀W₀ in our tests."], "caution": "Some of these results are doubtful; see the notes after them.", "structure": {"cell": {"a": 6.871, "b": 8.851, "c": 9.906, "alpha": 70.12, "beta": 89.28, "gamma": 70.41}, "sites": [["C", "2i", 0.0309, 0.1757, 0.4993], ["C", "2i", 0.0567, 0.1827, 0.7407], ["C", "2i", 0.1018, 0.6528, 0.3095], ["C", "2i", 0.1191, 0.6639, 0.5513], ["C", "2i", 0.1188, 0.0988, 0.6445], ["C", "2i", 0.1884, 0.5741, 0.4562], ["C", "2i", 0.319, 0.4117, 0.2588], ["C", "2i", 0.34, 0.4077, 0.5007], ["C", "2i", 0.4021, 0.3262, 0.4032], ["H", "2i", -0.0356, 0.7842, 0.8654], ["H", "2i", 0.0892, 0.1073, 0.4264], ["H", "2i", 0.1249, 0.6296, 0.107], ["H", "2i", 0.1706, 0.6164, 0.8938], ["H", "2i", 0.1854, 0.6011, 0.6635], ["H", "2i", 0.19, 0.1978, 0.9141], ["H", "2i", 0.2391, 0.9729, 0.68], ["H", "2i", 0.2262, 0.8601, 0.9275], ["H", "2i", 0.3254, 0.9222, 0.0465], ["H", "2i", 0.3636, 0.3592, 0.1741], ["H", "2i", 0.4055, 0.3437, 0.6133], ["H", "2i", 0.421, 0.9451, 0.8848], ["H", "2i", 0.5147, 0.197, 0.4377], ["O", "2i", 0.1056, 0.7218, 0.916], ["N", "2i", 0.1303, 0.1172, 0.8873], ["N", "2i", 0.1749, 0.568, 0.2169], ["N", "2i", 0.2864, 0.9503, 0.9375], ["Cl", "2i", 0.3361, 0.0067, 0.232], ["Cl", "2i", 0.3487, 0.3747, 0.9033]], "relaxed_in": "r²SCAN+rVV10", "starting_structure": "a measured one from the Crystallography Open Database"}, "values": {"sites": {"C1": {"Vzz_1e21_V_per_m2": 3.36, "asymmetry": 0.24}, "C2": {"Vzz_1e21_V_per_m2": -2.37, "asymmetry": 0.4}, "C3": {"Vzz_1e21_V_per_m2": -2.47, "asymmetry": 0.09}, "C4": {"Vzz_1e21_V_per_m2": 2.67, "asymmetry": 0.41}, "C5": {"Vzz_1e21_V_per_m2": 2.27, "asymmetry": 0.18}, "C6": {"Vzz_1e21_V_per_m2": 2.73, "asymmetry": 0.37}, "C7": {"Vzz_1e21_V_per_m2": -3.65, "asymmetry": 0.94}, "C8": {"Vzz_1e21_V_per_m2": 4.49, "asymmetry": 0.15}, "C9": {"Vzz_1e21_V_per_m2": 2.77, "asymmetry": 0.24}, "H1": {"Vzz_1e21_V_per_m2": 3.52, "asymmetry": 0.11, "isotope": "2H", "quadrupole_coupling_size_MHz": 0.243, "highest_NQR_line_MHz": 0.189}, "H2": {"Vzz_1e21_V_per_m2": 2.75, "asymmetry": 0.06, "isotope": "2H", "quadrupole_coupling_size_MHz": 0.19, "highest_NQR_line_MHz": 0.145}, "H3": {"Vzz_1e21_V_per_m2": 2.4, "asymmetry": 0.2, "isotope": "2H", "quadrupole_coupling_size_MHz": 0.166, "highest_NQR_line_MHz": 0.132}, "H4": {"Vzz_1e21_V_per_m2": 3.24, "asymmetry": 0.12, "isotope": "2H", "quadrupole_coupling_size_MHz": 0.224, "highest_NQR_line_MHz": 0.174}, "H5": {"Vzz_1e21_V_per_m2": 2.74, "asymmetry": 0.08, "isotope": "2H", "quadrupole_coupling_size_MHz": 0.189, "highest_NQR_line_MHz": 0.146}, "H6": {"Vzz_1e21_V_per_m2": 2.66, "asymmetry": 0.27, "isotope": "2H", "quadrupole_coupling_size_MHz": 0.184, "highest_NQR_line_MHz": 0.15}, "H7": {"Vzz_1e21_V_per_m2": 2.9, "asymmetry": 0.11, "isotope": "2H", "quadrupole_coupling_size_MHz": 0.201, "highest_NQR_line_MHz": 0.156}, "H8": {"Vzz_1e21_V_per_m2": 2.21, "asymmetry": 0.08, "isotope": "2H", "quadrupole_coupling_size_MHz": 0.153, "highest_NQR_line_MHz": 0.118}, "H9": {"Vzz_1e21_V_per_m2": 2.58, "asymmetry": 0.04, "isotope": "2H", "quadrupole_coupling_size_MHz": 0.178, "highest_NQR_line_MHz": 0.135}, "H10": {"Vzz_1e21_V_per_m2": 2.63, "asymmetry": 0.09, "isotope": "2H", "quadrupole_coupling_size_MHz": 0.182, "highest_NQR_line_MHz": 0.14}, "H11": {"Vzz_1e21_V_per_m2": 2.68, "asymmetry": 0.02, "isotope": "2H", "quadrupole_coupling_size_MHz": 0.185, "highest_NQR_line_MHz": 0.14}, "H12": {"Vzz_1e21_V_per_m2": 2.24, "asymmetry": 0.03, "isotope": "2H", "quadrupole_coupling_size_MHz": 0.155, "highest_NQR_line_MHz": 0.117}, "H13": {"Vzz_1e21_V_per_m2": 2.89, "asymmetry": 0.06, "isotope": "2H", "quadrupole_coupling_size_MHz": 0.199, "highest_NQR_line_MHz": 0.152}, "O": {"Vzz_1e21_V_per_m2": -12.6, "asymmetry": 0.87, "isotope": "17O", "quadrupole_coupling_size_MHz": 7.78, "highest_NQR_line_MHz": 2.1}, "N1": {"Vzz_1e21_V_per_m2": -12.3, "asymmetry": 0.77, "isotope": "14N", "quadrupole_coupling_size_MHz": 6.05, "highest_NQR_line_MHz": 5.71}, "N2": {"Vzz_1e21_V_per_m2": 2.51, "asymmetry": 0.44, "isotope": "14N", "quadrupole_coupling_size_MHz": 1.24, "highest_NQR_line_MHz": 1.07}, "N3": {"Vzz_1e21_V_per_m2": 6.56, "asymmetry": 0.08, "isotope": "14N", "quadrupole_coupling_size_MHz": 3.24, "highest_NQR_line_MHz": 2.49}, "Cl1": {"Vzz_1e21_V_per_m2": 1.77, "asymmetry": 0.74, "Vzz_axis": "at 35° to the line to its nearest atom, an H", "isotope": "35Cl", "quadrupole_coupling_size_MHz": 3.5, "highest_NQR_line_MHz": 1.9}, "Cl2": {"Vzz_1e21_V_per_m2": -2.65, "asymmetry": 0.98, "isotope": "35Cl", "quadrupole_coupling_size_MHz": 5.24, "highest_NQR_line_MHz": 3.01}}}, "ground_state": {"method": "r²SCAN+rVV10", "program": "dft", "energy_above_hull_meV_per_atom": 202, "magnetic_order": "none"}, "notes_on_the_results": {"notes": ["By Löwdin's projections, Cl1's p orbital along the axis of Vzz holds 1.86 electrons, and the two across it 1.91 each on average; Cl2's p orbital along the axis of Vzz holds 1.94 electrons, and the two across it 1.88 each on average. These counts move charge from anions to cations, so they compare only between sites with like neighbours, and to about 0.03 electron. In our tests an imbalance of under 0.2 electron followed the gradient poorly.", "Where the asymmetry is near 1, Vzz's sign and axis say little."]}, "run_times": {"this_property": ["r²SCAN+rVV10 single point with electric field gradients (56 atoms, 80 k-points): 21 s on 16 vCPUs (AMD EPYC).", "r²SCAN+rVV10 single point (56 atoms, 80 k-points): 34 s on 16 vCPUs (AMD EPYC).", "Together these used 15 vCPU-minutes."]}}